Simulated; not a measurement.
{"series": "Guests put into the same voids of amorphous Ru₃₇Ta₃₇N₂₆, in which only the guest changes", "guest": "Si", "host": "amorphous Ru₃₇Ta₃₇N₂₆", "what": "One extra Si atom, put in turn into each cell's roomiest void and the roomiest that lies 4.5 Å or more from that, and the lowest way that was found out of the place in which it comes to rest. That can be the site of a host atom, which it has pushed away. These are single hops, often uphill or with neighbours moving too, and not a path across the film.", "method": "Plane-wave PAW DFT in our DFT code, in neutral cells at the host's own lattice, with a Gaussian smearing of 0.1 eV and no vibrational terms. r²SCAN relaxed the atoms to about 0.025 eV/Å, and ran climbing-image elastic bands to 0.06, at the one k-point (¼, ¼, ¼) and without the program's default test that a top has only one unstable direction. Its energies are single points with a search for lower electronic states, on a shifted 2×2×2 mesh, with a smooth cutoff centred on 510 eV, and are extrapolated to no smearing. PBEsol and RPBE have the same structures, scaled to the host's volume in that functional, with no relaxation or search of their own, so a very low barrier can come out negative. They start from r²SCAN's state, or for a foreign guest from V to Ni afresh, with a moment on it.", "search": "The learned potential PET-MAD-S 1.6 let the guest fall, up to six times, to any lower state that it found within 2 Å or behind a barrier under 0.3 eV. It then pulled it in up to 16 directions until it rested in a well 2 Å or more away, and relaxed up to six of those paths. r²SCAN ran up to four of the lowest. From r²SCAN's start, another learned potential then made bands to up to 32 points around the guest, and r²SCAN ran up to three of the lowest. Where r²SCAN met a lower start, both searches proposed again from there, for up to six rounds in all. r²SCAN's lowest band from the last start that moves the guest 1.8 Å or more is given, with any that ends in a well preferred.", "definitions": "The solution energy is the cell's with the guest, less the host's and that of an atom of the guest's element. Where the host relaxed to a lower state once the guest was taken out, that state is the reference (host_settled_by_eV). The barrier is the path's top over its start, and the top over the element is the sum of those two. Any settling of the glass along the path counts in its top and end. Where the guest's resting place includes the chief moves of a still lower state, which the same cell reached once a guest was taken out in another run, that one is the reference (host_settled_in_another_run_by_eV). An element's reference is its crystal, relaxed in each functional: diamond-type Si. A rate is (kT/h) exp(−barrier/kT), with that prefactor assumed, for a guest that is already at the start. It ignores the hop back, and so is no rate of diffusion. Neighbours lie within 0.45 Å of the sum of the two covalent radii. Charges and volumes are Bader's, and are null where the program warned of unstable basins at or beside the guest, and for Be, whose charges proved erratic. Moments are Hirshfeld's, and in a host that is otherwise no magnet a small one on the cell alone may be an artefact. atoms_near lists those within 3.6 Å of the guest, by their x, y and z from it in Å. band is at the one k-point, and gives each image's distance of the guest from its start in Å, and its energy in eV. Of the other bands, an unfinished one was usually stopped as too high, so its top is no saddle, and one to no well ends under 0.05 eV below its top. band's_warnings are the program's own codes. estimated_change_at_a_relaxed_volume_eV comes from the pressures and the bulk modulus, and isn't included in any value.", "lab_check": "This missed its check. It rests on three loose measurements of Cu's activation energy, with a mark of 25% on average. The last probably includes the energy of solution, and our mean top over the element is 58% under it. We found no value that we could use for amorphous Ta–N, Ta–Si–N, Ti–Si–N, W–N or a carbide. In 32 scored cases in metallic glasses the same barrier was on average 53% off, and too low in all. So these single hops' barriers and rates shouldn't be taken for those of long-range diffusion. No solution energy was checked.", "known_errors": "Sites differ, so in nitrides and carbides a case's mean solution energy has a standard error of about 0.24 eV (34% of its typical size), and its mean barrier one of 0.23 eV (18%). In other hosts those are 0.16 eV (26%) and 0.18 eV (16%). A missed path leaves a barrier too high, and a missed site leaves a solution energy too high and usually its barrier too low. A settling of the glass that no run exposed counts as binding, and leaves a solution energy too low. The later rounds of the search lowered the first round's top by over 0.1 eV in 161 of 791 voids. In 5% of hops the motion across the top is chiefly the host's, so the barrier of the guest's own step may differ. In 15 cases, a search twice as hard from another seed moved 90 solution energies by a mean of 0.24 eV (31% of their mean size): 22 down and 14 up by over 0.1 eV, and at worst by 2.0. It moved 88 barriers by a mean of 0.29 eV (22% of their mean size): 22 down and 24 up by over 0.1 eV, and at worst by 2.5. It moved those 15 cases' mean barriers by a mean of 0.16 eV (12% of their mean size). Going from the one k-point to the mesh moved 1309 barriers of voids and vacancies by a mean of 0.05 eV (5% of their mean size), and a 3×3×3 mesh then moved 16 voids' barriers by a mean of 0.02 eV (1% of their mean size). VASP's r²SCAN, on the same structures, differed from 23 barriers by a mean of 0.005 eV (0.5% of their mean size). The test of a top's order left 13 voids' barriers unchanged, 12 of them in metallic glasses. Three more, in trial cells of nitrides, gave no comparison, as the repeat found a lower start. No larger cell was tried.", "the_host": {"cells": "3 periodic cells with no surface, chosen from four or five for a low energy and no strong Bragg peak, though so small a cell can be partly ordered or demixed. Learned potentials quenched them from the melt (NEP89, under 1 GPa, at about 40 and 100 K/ps), with springs to keep hot anions from pairing. The learned PET-MAD-S 1.6 annealed each briefly and kept whichever of 540 or more local disturbances, swaps of unlike atoms among them, lowered it, and r²SCAN relaxed it to about zero stress. Such a glass can still settle further, and a deposited film can be more porous, less pure or crystalline.", "atoms_in_a_cell": {"N": 28, "Ru": 40, "Ta": 40}, "in_r²SCAN_without_spin": {"density_g_cm3": 13.24, "one_cell's_rough_bulk_modulus_GPa": 230, "states_at_the_Fermi_level_per_eV_and_atom": 0.48, "mean_Bader_charges_e": {"N": -1.59, "Ru": -0.57, "Ta": 1.68}}}, "over_the_voids": {"solution_energy_eV": {"count": 6, "mean": {"r²SCAN": 0.59, "PBEsol": 0.34, "RPBE": 0.57}, "r²SCAN's_range": [-0.59, 1.57], "r²SCAN's_standard_error": 0.33, "methods'_agreement_beyond_0.05_eV": {"on_each_member's_sign": {"agree": 4, "disagree": 1, "too_close_to_tell": 1}, "on_each_pair's_order": {"agree": 13, "disagree": 0, "too_close_to_tell": 2}}}, "barrier_eV": {"count": 6, "mean": {"r²SCAN": 1.09, "PBEsol": 1.06, "RPBE": 0.97}, "r²SCAN's_range": [0.44, 2.26], "r²SCAN's_standard_error": 0.29, "methods'_agreement_beyond_0.05_eV": {"on_each_member's_sign": {"agree": 6, "disagree": 0}, "on_each_pair's_order": {"agree": 14, "disagree": 0, "too_close_to_tell": 1}}}, "top_over_the_element_eV": {"count": 6, "mean": {"r²SCAN": 1.68, "PBEsol": 1.4, "RPBE": 1.54}, "r²SCAN's_range": [0.58, 2.62], "r²SCAN's_standard_error": 0.35, "methods'_agreement_beyond_0.05_eV": {"on_each_member's_sign": {"agree": 6, "disagree": 0}, "on_each_pair's_order": {"agree": 12, "disagree": 1, "too_close_to_tell": 2}}}}, "voids": [{"cell": 1, "solution_energy_eV": {"r²SCAN": -0.59, "PBEsol": -0.52, "RPBE": -0.68}, "barrier_eV": {"r²SCAN": 2.26, "PBEsol": 2.18, "RPBE": 2.04}, "top_over_the_element_eV": {"r²SCAN": 1.68, "PBEsol": 1.66, "RPBE": 1.36}, "end_over_start_eV": {"r²SCAN": 1.43, "PBEsol": 1.09, "RPBE": 1.42}, "log10_of_the_hop's_rate_per_s": {"100 °C": {"r²SCAN": -17.7, "PBEsol": -16.5, "RPBE": -14.7, "spread": 3.0}, "400 °C": {"r²SCAN": -3.8, "PBEsol": -3.2, "RPBE": -2.1, "spread": 1.7}}, "host_settled_in_another_run_by_eV": {"r²SCAN": 0.14}, "in_r²SCAN": {"start's_distance_from_the_void_Å": 0.5, "at_the_start": {"neighbours": {"N": {"count": 2, "shortest_Å": 1.77, "mean_Å": 1.79}, "Ru": {"count": 5, "shortest_Å": 2.43, "mean_Å": 2.64}, "Ta": {"count": 3, "shortest_Å": 2.67, "mean_Å": 2.8}}, "charge_e": 1.66, "volume_Å³": 7.6, "moment_μB": 0.0, "atoms_near": "N 0.10 1.77 0.09; N 1.72 -0.50 0.20; Ru -1.00 -1.40 1.71; Ru -2.38 -0.32 -0.38; Ru -0.31 -1.46 -1.94; Ta -0.39 1.38 2.25; Ta 1.10 -2.51 0.11; N 0.43 0.27 -2.83; Ru 1.61 -0.54 2.40; Ta 2.26 -0.39 -1.90; Ru 1.57 2.12 -1.40; N -0.68 -3.24 -0.92; Ta -1.60 0.76 -2.95; N 1.58 1.47 2.74"}, "host_atoms_displaced_over_1_Å_at_the_start": {"N": 1}, "rise_in_the_cell's_pressure_on_insertion_GPa": 3.94, "estimated_change_at_a_relaxed_volume_eV": {"solution_energy": -0.26, "barrier": -0.09}, "at_the_top": {"neighbours": {"Ru": {"count": 4, "shortest_Å": 2.26, "mean_Å": 2.44}, "Ta": {"count": 3, "shortest_Å": 2.59, "mean_Å": 2.72}}, "charge_e": 0.53, "volume_Å³": 11.9, "moment_μB": 0.0, "atoms_near": "Ru -1.86 0.45 -1.22; Ru -0.64 -1.63 1.50; N 2.36 0.13 -0.54; Ru 1.92 0.15 1.55; Ta 1.70 -1.86 -0.59; Ta 0.23 2.24 1.31; Ru 0.23 -0.75 -2.63; N 0.57 2.74 -0.69; Ta -2.48 0.72 1.48; N -0.10 -2.51 -1.73; Ru -2.94 -1.73 0.41; N -1.14 1.75 2.81; Ta -0.32 -0.20 3.51"}, "moving_most_across_the_top": "the guest", "at_the_end": {"neighbours": {"Ru": {"count": 4, "shortest_Å": 2.28, "mean_Å": 2.53}, "Ta": {"count": 5, "shortest_Å": 2.57, "mean_Å": 2.79}}, "charge_e": 0.15, "volume_Å³": 13.1, "moment_μB": 0.0}, "jump_Å": 2.15, "neighbours_left_behind": 5, "other_atoms_that_moved_over_1_Å": ["Ru 2.0", "N 1.0"], "band": [[0.0, 0.0], [0.1, 0.25], [0.1, 0.8], [0.6, 1.54], [1.2, 2.27], [1.6, 2.2], [1.9, 2.11], [2.0, 1.88], [2.1, 1.53], [2.1, 1.4]], "other_bands'_tops_eV": ["2.27", "2.27", "3.26", "2.97 (unfinished)", "2.64 (unfinished)"], "proposed_paths_that_gave_no_band": 1, "moved_with_spin": false, "rise_in_the_cell's_pressure_from_start_to_top_GPa": 0.58}}, {"cell": 1, "solution_energy_eV": {"r²SCAN": 1.11, "PBEsol": 0.89, "RPBE": 0.87}, "barrier_eV": {"r²SCAN": 1.52, "PBEsol": 1.57, "RPBE": 1.63}, "top_over_the_element_eV": {"r²SCAN": 2.62, "PBEsol": 2.46, "RPBE": 2.49}, "end_over_start_eV": {"r²SCAN": 0.03, "PBEsol": 0.04, "RPBE": 0.11}, "log10_of_the_hop's_rate_per_s": {"100 °C": {"r²SCAN": -7.6, "PBEsol": -8.3, "RPBE": -9.1, "spread": 1.5}, "400 °C": {"r²SCAN": 1.8, "PBEsol": 1.4, "RPBE": 1.0, "spread": 0.8}}, "in_r²SCAN": {"start's_distance_from_the_void_Å": 0.6, "at_the_start": {"neighbours": {"N": {"count": 2, "shortest_Å": 1.78, "mean_Å": 1.79}, "Ru": {"count": 1, "shortest_Å": 3.01, "mean_Å": 3.01}, "Ta": {"count": 7, "shortest_Å": 2.6, "mean_Å": 2.74}}, "charge_e": 0.81, "volume_Å³": 11.2, "moment_μB": 0.0, "atoms_near": "N 0.90 0.38 1.49; N 0.77 -1.56 -0.46; Ta -0.70 1.63 1.90; Ta -0.09 2.43 -1.04; Ta 2.45 -0.72 0.70; Ta 1.02 -0.51 -2.40; Ta -2.54 0.71 -0.37; Ta -1.05 -2.52 -0.86; Ru 2.31 1.37 -1.37; N -2.43 0.59 1.70; N -1.17 -1.20 -2.53; Ta -1.97 -1.41 1.94; Ru 2.11 2.04 1.25; N -1.81 1.58 -2.11; N -0.18 -1.35 3.08; N -1.10 -3.13 1.16"}, "host_atoms_displaced_over_1_Å_at_the_start": {"N": 1}, "rise_in_the_cell's_pressure_on_insertion_GPa": 3.17, "estimated_change_at_a_relaxed_volume_eV": {"solution_energy": -0.19, "barrier": -0.03}, "at_the_top": {"neighbours": {"N": {"count": 1, "shortest_Å": 1.81, "mean_Å": 1.81}, "Ru": {"count": 3, "shortest_Å": 2.25, "mean_Å": 2.39}, "Ta": {"count": 5, "shortest_Å": 2.5, "mean_Å": 2.82}}, "charge_e": 0.78, "volume_Å³": 11.4, "moment_μB": 0.0, "atoms_near": "N 0.27 -0.97 1.50; Ru 1.04 -0.07 -1.99; Ru 1.36 1.21 1.50; Ta -1.72 1.18 -1.37; Ru -0.91 2.23 0.86; Ta -1.75 -0.42 1.98; Ta 1.23 2.43 -0.79; Ta 1.16 -2.57 0.50; Ta -0.25 -2.15 -2.38; Ta 3.23 -0.46 -0.01; N -0.51 -3.24 -0.58; N -0.73 3.01 -1.39; Ru 2.30 -0.85 2.57"}, "moving_most_across_the_top": "Ru, 2.4 Å from the guest", "at_the_end": {"neighbours": {"N": {"count": 1, "shortest_Å": 1.81, "mean_Å": 1.81}, "Ru": {"count": 5, "shortest_Å": 2.34, "mean_Å": 2.51}, "Ta": {"count": 5, "shortest_Å": 2.65, "mean_Å": 2.92}}, "charge_e": 0.87, "volume_Å³": 9.9, "moment_μB": 0.0}, "jump_Å": 3.17, "neighbours_left_behind": 5, "other_atoms_that_moved_over_1_Å": ["Ru 2.4", "Ta 1.3"], "band": [[0.0, 0.0], [0.5, 0.18], [1.0, 0.36], [1.1, 0.49], [1.3, 0.67], [1.7, 1.21], [2.1, 1.44], [2.4, 1.15], [2.7, 0.97], [3.0, 0.1], [3.2, -0.1]], "other_bands'_tops_eV": ["1.53", "1.63", "1.63 (unfinished)", "1.64 (unfinished)", "1.65 (unfinished)"], "moved_with_spin": false, "rise_in_the_cell's_pressure_from_start_to_top_GPa": 0.2}}, {"cell": 2, "solution_energy_eV": {"r²SCAN": 0.3, "PBEsol": -0.25, "RPBE": 0.21}, "barrier_eV": {"r²SCAN": 0.44, "PBEsol": 0.39, "RPBE": 0.28}, "top_over_the_element_eV": {"r²SCAN": 0.73, "PBEsol": 0.14, "RPBE": 0.49}, "end_over_start_eV": {"r²SCAN": 0.3, "PBEsol": 0.23, "RPBE": 0.15}, "log10_of_the_hop's_rate_per_s": {"100 °C": {"r²SCAN": 7.0, "PBEsol": 7.7, "RPBE": 9.1, "spread": 2.1}, "400 °C": {"r²SCAN": 9.9, "PBEsol": 10.3, "RPBE": 11.0, "spread": 1.1}}, "in_r²SCAN": {"start's_distance_from_the_void_Å": 1.7, "at_the_start": {"neighbours": {"N": {"count": 2, "shortest_Å": 1.83, "mean_Å": 1.84}, "Ru": {"count": 1, "shortest_Å": 2.42, "mean_Å": 2.42}, "Ta": {"count": 5, "shortest_Å": 2.54, "mean_Å": 2.82}}, "charge_e": 1.06, "volume_Å³": 13.0, "moment_μB": 0.0, "atoms_near": "N 0.94 -1.53 0.38; N -1.23 -0.58 1.24; Ru 1.04 2.10 0.59; Ta 0.89 -0.47 2.34; Ta -0.96 2.22 -1.07; Ta 1.81 1.20 -2.00; Ta -0.87 -2.66 1.00; Ta -2.97 -0.02 0.26; Ru 3.35 0.59 0.08; N -0.02 1.86 -2.86; N 1.30 -0.49 -3.12; Ta -0.39 2.21 2.79"}, "host_atoms_displaced_over_1_Å_at_the_start": {"Ta": 1}, "rise_in_the_cell's_pressure_on_insertion_GPa": 0.75, "estimated_change_at_a_relaxed_volume_eV": {"solution_energy": -0.01, "barrier": -0.05}, "at_the_top": {"neighbours": {"N": {"count": 1, "shortest_Å": 1.75, "mean_Å": 1.75}, "Ru": {"count": 3, "shortest_Å": 2.2, "mean_Å": 2.46}, "Ta": {"count": 3, "shortest_Å": 2.45, "mean_Å": 2.67}}, "charge_e": 1.19, "volume_Å³": 11.3, "moment_μB": 0.0, "atoms_near": "N -0.49 -1.65 0.34; Ru 2.04 0.55 -0.61; Ru -0.49 2.25 0.26; Ta -1.01 -0.30 2.21; Ta 0.11 1.46 -2.35; Ta 1.67 -2.17 -0.53; Ru 1.69 -0.55 2.26; N -2.85 -0.44 1.03; N 2.35 -0.92 -2.11; Ta 1.98 1.95 1.77; N -0.27 -0.36 -3.36; Ta -2.45 -2.46 0.70; Ta 0.32 -2.86 2.15"}, "moving_most_across_the_top": "the guest", "at_the_end": {"neighbours": {"N": {"count": 1, "shortest_Å": 1.81, "mean_Å": 1.81}, "Ru": {"count": 3, "shortest_Å": 2.27, "mean_Å": 2.44}, "Ta": {"count": 4, "shortest_Å": 2.46, "mean_Å": 2.73}}, "charge_e": 0.82, "volume_Å³": 11.8, "moment_μB": 0.0}, "jump_Å": 1.92, "neighbours_left_behind": 4, "other_atoms_that_moved_over_1_Å": [], "band": [[0.0, 0.0], [0.3, 0.14], [0.8, 0.19], [1.0, 0.24], [1.3, 0.36], [1.6, 0.47], [1.9, 0.24], [1.9, 0.18]], "other_bands'_tops_eV": ["0.54", "0.89 (unfinished)", "1.17 (unfinished)", "1.44 (unfinished)", "1.59 (unfinished)", "1.60 (unfinished)"], "moved_with_spin": false, "rise_in_the_cell's_pressure_from_start_to_top_GPa": 0.97}}, {"cell": 2, "solution_energy_eV": {"r²SCAN": 1.57, "PBEsol": 1.16, "RPBE": 1.64}, "barrier_eV": {"r²SCAN": 0.68, "PBEsol": 0.47, "RPBE": 0.51}, "top_over_the_element_eV": {"r²SCAN": 2.25, "PBEsol": 1.63, "RPBE": 2.15}, "end_over_start_eV": {"r²SCAN": -0.67, "PBEsol": -0.63, "RPBE": -0.66}, "log10_of_the_hop's_rate_per_s": {"100 °C": {"r²SCAN": 3.8, "PBEsol": 6.5, "RPBE": 5.9, "spread": 2.7}, "400 °C": {"r²SCAN": 8.1, "PBEsol": 9.6, "RPBE": 9.3, "spread": 1.5}}, "in_r²SCAN": {"start's_distance_from_the_void_Å": 0.3, "at_the_start": {"neighbours": {"N": {"count": 4, "shortest_Å": 1.81, "mean_Å": 1.88}, "Ru": {"count": 1, "shortest_Å": 2.98, "mean_Å": 2.98}, "Ta": {"count": 6, "shortest_Å": 2.57, "mean_Å": 2.83}}, "charge_e": 2.15, "volume_Å³": 6.8, "moment_μB": 0.0, "atoms_near": "N -1.76 0.34 -0.20; N 1.39 0.78 -0.85; N 0.34 1.15 1.50; N -0.39 -1.27 -1.47; Ta 0.64 -2.48 -0.13; Ta 1.77 -0.41 2.02; Ta 0.88 -0.09 -2.68; Ta -1.74 1.73 1.42; Ta 1.01 2.67 0.15; Ru 2.76 -0.88 -0.69; N -1.83 -0.20 2.55; Ta -2.40 -1.42 -1.46; N -0.21 -2.56 1.86; N -1.15 2.95 -0.35; N -0.36 1.67 -2.70; Ta -2.21 1.78 -1.79; N 2.47 -2.16 1.06"}, "host_atoms_displaced_over_1_Å_at_the_start": {}, "rise_in_the_cell's_pressure_on_insertion_GPa": 1.18, "estimated_change_at_a_relaxed_volume_eV": {"solution_energy": -0.03, "barrier": 0.0}, "at_the_top": {"neighbours": {"N": {"count": 3, "shortest_Å": 1.75, "mean_Å": 1.87}, "Ta": {"count": 6, "shortest_Å": 2.56, "mean_Å": 2.89}}, "charge_e": 1.86, "volume_Å³": 8.2, "moment_μB": 0.0, "atoms_near": "N -1.61 0.49 -0.48; N 0.63 1.35 1.01; N -0.03 -1.03 -1.79; N -1.43 -0.06 2.08; Ta 1.01 -2.30 -0.46; N 2.24 0.93 -1.13; Ta 2.21 -0.18 1.61; Ta -1.46 2.07 1.05; N 0.15 -2.49 1.53; Ta -2.03 -1.27 -1.87; Ta 1.55 2.68 -0.35; Ta 1.35 0.13 -2.82; N 0.18 1.91 -2.68; Ta -3.15 -0.66 1.09; Ta -1.86 1.94 -2.12; Ru 3.22 -0.81 -0.99; N -1.03 3.33 -0.64; N 2.86 -1.99 0.76"}, "moving_most_across_the_top": "the guest", "at_the_end": {"neighbours": {"N": {"count": 2, "shortest_Å": 1.77, "mean_Å": 1.77}, "Ru": {"count": 2, "shortest_Å": 2.21, "mean_Å": 2.31}, "Ta": {"count": 5, "shortest_Å": 2.62, "mean_Å": 2.75}}, "charge_e": 1.76, "volume_Å³": 7.3, "moment_μB": 0.0}, "jump_Å": 3.05, "neighbours_left_behind": 8, "other_atoms_that_moved_over_1_Å": [], "band": [[0.0, 0.0], [0.6, 0.64], [1.2, -0.22], [1.2, -0.24], [1.6, 0.16], [2.1, -0.14], [2.3, -0.36], [2.5, 0.01], [2.9, -0.63], [3.0, -0.62], [3.0, -0.57]], "band's_warnings": ["neb_end_point"], "other_bands'_tops_eV": ["0.64", "0.65", "0.65", "0.65"], "moved_with_spin": false, "rise_in_the_cell's_pressure_from_start_to_top_GPa": -0.08}}, {"cell": 3, "doubts": ["Some of these results are doubtful; see the notes after them."], "solution_energy_eV": {"r²SCAN": 1.13, "PBEsol": 0.96, "RPBE": 1.34}, "barrier_eV": {"r²SCAN": 1.09, "PBEsol": 1.26, "RPBE": 0.93}, "top_over_the_element_eV": {"r²SCAN": 2.22, "PBEsol": 2.22, "RPBE": 2.27}, "end_over_start_eV": {"r²SCAN": -0.38, "PBEsol": -0.29, "RPBE": -0.62}, "log10_of_the_hop's_rate_per_s": {"100 °C": {"r²SCAN": -1.8, "PBEsol": -4.1, "RPBE": 0.3, "spread": 4.4}, "400 °C": {"r²SCAN": 5.0, "PBEsol": 3.7, "RPBE": 6.2, "spread": 2.5}}, "in_r²SCAN": {"start's_distance_from_the_void_Å": 1.2, "at_the_start": {"neighbours": {"N": {"count": 3, "shortest_Å": 1.73, "mean_Å": 1.79}, "Ru": {"count": 1, "shortest_Å": 2.3, "mean_Å": 2.3}, "Ta": {"count": 5, "shortest_Å": 2.5, "mean_Å": 2.8}}, "charge_e": 2.17, "volume_Å³": 5.9, "moment_μB": 0.0, "atoms_near": "N 0.48 0.93 1.37; N 0.88 -0.09 -1.54; N -1.47 1.10 -0.29; Ru -0.88 -2.13 -0.02; Ta -1.37 -0.03 -2.09; Ta -2.34 -0.16 1.30; Ta 0.64 -1.39 2.27; Ta -0.81 2.69 0.97; N 2.87 0.83 0.47; N 2.25 -1.93 0.98; Ta 2.84 -0.84 -1.00; N 0.56 3.22 -0.46; Ru -0.72 1.01 3.07; Ta 2.33 2.35 -0.76; Ta 0.64 -2.04 -2.72"}, "host_atoms_displaced_over_1_Å_at_the_start": {}, "rise_in_the_cell's_pressure_on_insertion_GPa": 1.51, "estimated_change_at_a_relaxed_volume_eV": {"solution_energy": -0.04, "barrier": -0.06}, "at_the_top": {"neighbours": {"N": {"count": 3, "shortest_Å": 1.73, "mean_Å": 1.77}, "Ru": {"count": 1, "shortest_Å": 2.3, "mean_Å": 2.3}, "Ta": {"count": 5, "shortest_Å": 2.61, "mean_Å": 2.84}}, "charge_e": 2.22, "volume_Å³": 5.7, "moment_μB": 0.0, "atoms_near": "N 0.94 -0.16 -1.45; N 0.56 1.03 1.28; N -1.38 1.12 -0.41; Ru -0.85 -2.13 0.13; Ta -2.27 -0.07 1.27; Ta -1.00 0.42 -2.42; Ta 0.72 -1.33 2.31; Ta -0.77 2.79 0.91; N 2.28 -1.86 0.99; Ta 2.87 -0.80 -0.98; N 3.00 0.92 0.47; Ru -0.64 1.12 3.02; Ta 0.65 -2.01 -2.65; Ta 2.37 2.46 -0.65; N 0.60 3.41 -0.44"}, "moving_most_across_the_top": "Ru, 4.7 Å from the guest", "at_the_end": {"neighbours": {"N": {"count": 1, "shortest_Å": 1.78, "mean_Å": 1.78}, "Ru": {"count": 5, "shortest_Å": 2.43, "mean_Å": 2.6}, "Ta": {"count": 3, "shortest_Å": 2.58, "mean_Å": 2.76}}, "charge_e": 0.76, "volume_Å³": 11.9, "moment_μB": 0.0}, "jump_Å": 2.2, "neighbours_left_behind": 5, "other_atoms_that_moved_over_1_Å": ["Ta 1.9", "Ru 1.7", "N 1.2", "Ta 1.2"], "band": [[0.0, 0.0], [0.1, 0.41], [0.1, 1.12], [0.1, 1.03], [0.2, 0.94], [0.5, 0.75], [1.4, 0.22], [1.8, -0.26], [2.2, -0.42], [2.3, -0.26], [2.2, -0.38]], "band's_warnings": ["neb_end_point"], "other_bands'_tops_eV": ["1.38", "1.44", "1.48 (unfinished)", "1.88 (unfinished)", "1.89 (unfinished)"], "moved_with_spin": false, "rise_in_the_cell's_pressure_from_start_to_top_GPa": 0.86}, "notes_on_the_results": {"doubts": ["The motion across the top is chiefly that of other atoms, so the barrier of the hopping atom's own step may differ."]}}, {"cell": 3, "doubts": ["Some of these results are doubtful; see the notes after them."], "solution_energy_eV": {"r²SCAN": 0.04, "PBEsol": -0.2, "RPBE": 0.03}, "barrier_eV": {"r²SCAN": 0.54, "PBEsol": 0.48, "RPBE": 0.42}, "top_over_the_element_eV": {"r²SCAN": 0.58, "PBEsol": 0.27, "RPBE": 0.44}, "end_over_start_eV": {"r²SCAN": 0.13, "PBEsol": 0.17, "RPBE": 0.13}, "log10_of_the_hop's_rate_per_s": {"100 °C": {"r²SCAN": 5.6, "PBEsol": 6.4, "RPBE": 7.3, "spread": 1.7}, "400 °C": {"r²SCAN": 9.1, "PBEsol": 9.6, "RPBE": 10.0, "spread": 0.9}}, "in_r²SCAN": {"start's_distance_from_the_void_Å": 0.7, "at_the_start": {"neighbours": {"Ru": {"count": 2, "shortest_Å": 2.33, "mean_Å": 2.34}, "Ta": {"count": 6, "shortest_Å": 2.48, "mean_Å": 2.67}}, "charge_e": -0.54, "volume_Å³": 14.2, "moment_μB": 0.0, "atoms_near": "Ru 0.48 1.57 -1.66; Ru 0.08 -2.33 0.22; Ta 1.36 -0.42 2.03; Ta -0.85 1.65 1.64; Ta -0.85 -0.91 -2.25; Ta 2.25 -0.68 -1.08; N -2.60 0.34 1.27; Ta -2.42 -1.61 0.35; Ta -2.52 1.44 -0.62; N -2.64 -0.47 -1.40; N -0.42 -0.01 3.08; N 2.54 1.46 -1.13; Ta 2.08 2.45 0.60; N -1.48 2.24 -2.25; N 0.63 3.44 -0.61"}, "host_atoms_displaced_over_1_Å_at_the_start": {"N": 1}, "rise_in_the_cell's_pressure_on_insertion_GPa": 2.01, "estimated_change_at_a_relaxed_volume_eV": {"solution_energy": -0.08, "barrier": -0.01}, "at_the_top": {"neighbours": {"Ru": {"count": 2, "shortest_Å": 2.32, "mean_Å": 2.34}, "Ta": {"count": 6, "shortest_Å": 2.47, "mean_Å": 2.68}}, "charge_e": -0.52, "volume_Å³": 14.3, "moment_μB": 0.0, "atoms_near": "Ru 0.06 -2.31 0.15; Ru 0.41 1.60 -1.69; Ta -0.87 1.75 1.51; Ta 1.36 -0.24 2.09; Ta 2.22 -0.63 -1.17; Ta -0.87 -0.82 -2.29; Ta -2.44 -1.48 0.26; N -2.64 0.47 1.17; N -0.45 0.13 3.01; N 2.44 1.45 -1.20; N -2.68 -0.36 -1.49; Ta -2.57 1.56 -0.72; Ta 2.07 2.59 0.45; Ru -0.80 -2.06 2.73"}, "moving_most_across_the_top": "N, 4.8 Å from the guest", "at_the_end": {"neighbours": {"Ru": {"count": 4, "shortest_Å": 2.3, "mean_Å": 2.48}, "Ta": {"count": 3, "shortest_Å": 2.47, "mean_Å": 2.58}}, "charge_e": -0.16, "volume_Å³": 14.3, "moment_μB": 0.0}, "jump_Å": 2.27, "neighbours_left_behind": 5, "other_atoms_that_moved_over_1_Å": ["Ta 1.4"], "band": [[0.0, 0.0], [0.1, 0.19], [0.2, 0.57], [0.3, 0.47], [0.5, 0.46], [0.8, 0.52], [1.1, 0.5], [1.9, 0.32], [2.3, 0.14]], "other_bands'_tops_eV": ["0.57", "0.57", "1.73 (unfinished)"], "moved_with_spin": false, "rise_in_the_cell's_pressure_from_start_to_top_GPa": 0.07}, "notes_on_the_results": {"doubts": ["The motion across the top is chiefly that of other atoms, so the barrier of the hopping atom's own step may differ."]}}], "run_times": ["a search for paths on the learned potential PET-MAD-S 1.6 (109 atoms): 4,684 s on 16 vCPUs (AMD EPYC).", "r²SCAN relaxations and elastic bands in our DFT code, for a guest in a void, 15 runs (109 atoms): 35 to 191 s each on one H100.", "searches for saddles and their ends with a learned potential, and not DFT, 8 runs (109 atoms): 92 to 246 s each on one shared H100.", "searches for lower electronic states, and single points in r²SCAN, PBEsol and RPBE, in our DFT code, 7 runs (108 to 109 atoms): 48 to 154 s each on one H100.", "a search for paths on the learned potential PET-MAD-S 1.6 (109 atoms): 4,843 s on 4 vCPUs (AMD EPYC).", "r²SCAN relaxation of an element's crystal in our DFT code (2 atoms): 6 s on 8 vCPUs (AMD EPYC).", "PBEsol relaxation of an element's crystal in our DFT code (2 atoms): 5 s on 8 vCPUs (AMD EPYC).", "RPBE relaxation of an element's crystal in our DFT code (2 atoms): 6 s on 8 vCPUs (AMD EPYC).", "searches for lower electronic states, and single points in r²SCAN, PBEsol and RPBE, in our DFT code, 2 runs (108 atoms): 45 to 55 s each on one H200."]}